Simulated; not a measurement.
{"formula": "Ca6N3HCl2", "space_group": "P-3m1", "property": "orbital make-up of the electronic states", "method": {"name": "r²SCAN, with Löwdin's projections of the states", "program": "our DFT code", "known_error": "In our tests on 61 crystals, our DFT code and VASP agreed within 0.05 eV on a centre and 1 point on a share nine times in ten, but another choice of orbitals often changes a share by 10 to 60% of itself, and typically moves a centre by 0.1 eV, or by 0.3 for an early metal's d and 0.7 for a metal's p."}, "notes": ["Our DFT code projects the states on free atoms' orbitals, made orthogonal by Löwdin's method, and our own script averages over energy, so counts and shares are approximate.", "A shell's centre is the mean energy of the middle 80% of its filled states, over all its element's atoms, and its marks are the means around their 10% and 90% points. Its count includes its share of the bonds, so a formally empty shell has one too.", "What a shell has below the lowest energy that is counted, as in the 2s bands of N, O and F, is left out, so its count can be short.", "Energies are from the valence-band top, and states are counted down to −12 eV. A shell may have gaps between its marks, so its centre is a mean and needn't be a level. Weight in a distant band can pull a mark far out, and the centre too.", "The shares of the highest filled and the lowest empty state are means over any states that are degenerate with them. Those within 0.3 eV can differ, since a flatter band nearby can outweigh that state.", "The rest of the states lies in shells that aren't named, such as most elements' outer s, or in no orbital, as between the atoms. Most metals' empty p shells aren't projected on, so their neighbours' counts and shares take in part of that weight.", "The empty d shell of Ca is projected on for the shares, and not for the counts.", "The d shell of Ca is wide enough to take in part of the neighbours' states, so its weight in the filled states can be too high.", "The remaining notes are on the crystal's structure and ground state.", "The gap in r²SCAN is typically 20 to 30% too narrow, by our tests."], "structure": {"cell": {"a": 3.62, "c": 18.97}, "sites": [["Ca", "2c", 0, 0, 0.2832], ["Ca", "2d", "1/3", "2/3", 0.0648], ["Ca", "2d", "1/3", "2/3", 0.5874], ["N", "1a", 0, 0, 0], ["N", "2d", "1/3", "2/3", 0.3478], ["H", "1b", 0, 0, 0.5], ["Cl", "2d", "1/3", "2/3", 0.826]], "relaxed_in": "r²SCAN", "starting_structure": "a calculated one, made by putting other elements into a structure from the Materials Project or the Crystallography Open Database and relaxing it with the learned potential PET-OMat"}, "values": {"filled_shells": {"N 2p": {"electrons_per_atom": 4.9, "centre_eV": -0.41, "lower_mark_eV": -1.0, "upper_mark_eV": -0.1}, "H 1s": {"electrons_per_atom": 1.6, "centre_eV": -3.05, "lower_mark_eV": -3.8, "upper_mark_eV": -1.8}, "Cl 3p": {"electrons_per_atom": 5.8, "centre_eV": -4.72, "lower_mark_eV": -5.5, "upper_mark_eV": -3.8}}, "shares_within_0.3_eV_of_the_valence_band_top_percent": {"N 2p": 76, "Ca 3d": 20, "the rest": 3}, "shares_within_0.3_eV_of_the_conduction_band_bottom_percent": {"Ca 3d": 70, "N 2p": 4, "the rest": 25}, "shares_of_the_highest_filled_state_percent": {"N 2p": 78, "Ca 3d": 20, "Cl 3p": 1, "the rest": 2}, "shares_of_the_lowest_empty_state_percent": {"Ca 3d": 72, "N 2p": 3, "the rest": 25}}, "ground_state": {"method": "r²SCAN", "program": "our DFT code", "energy_above_hull_meV_per_atom": 2, "magnetic_order": "none"}, "run_times": {"this_property": ["Our DFT code, r²SCAN single point with density of states, 2 runs (12 atoms, 192 k-points, 972-point k-mesh for the density of states): 14 to 20 s each on 16 vCPUs (Intel Xeon).", "Of these, the runs added for the analysis of the shells (methods run: r²SCAN) used 5.3 vCPU-minutes.", "Of these, the runs added for the analysis of the band edges (methods run: r²SCAN) used 3.7 vCPU-minutes.", "A calculation may also rest on runs that weren't added for it."]}}